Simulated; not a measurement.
{"what": "The passage of one C atom through monolayer h-BN with a 21.8° tilt boundary of pentagons and heptagons, with B–B bonds.", "series": ["Non-metal atoms through monolayer h-BN with a 21.8° tilt boundary of pentagons and heptagons, with B–B bonds (the atom changes)", "C atoms through openings in monolayer h-BN (the opening changes)"], "method": "Plane-wave PAW DFT in VASP 6.6.1, with Gaussian smearing of 0.01 eV, and a correction of the energy for the cell's dipole. Structures, and every value that names no other method, are from r²SCAN+rVV10 on Γ alone, at its own lattice constant. Structures, paths and vibrations are on quicker settings (450 eV, coarser grids and softer datasets), and the values under energies are single points at 500 eV. At each minimum and top the next lower total moment was tried too. So was the next higher, if the free guest and the empty sheet have that much, if moments were opposed, or if the gap for turning a spin was under 1.2 eV. Where a low-lying state had two or more unpaired electrons on separate atoms, one start with those opposed was tried as well. The values of HSE06+D3(BJ), rev-vdW-DF2, RPBE+D3(0) are single points at those structures, from r²SCAN+rVV10's lowest spin state and any of another total within 0.4 eV, and not their own minima or saddles. D3 is added by the library dftd3, with no three-body term. The periodic cell is neutral, with one guest, and the sheet free-standing, with no substrate or field. Spin is collinear, with no spin–orbit coupling. Energies are static, with no zero-point or thermal terms, except where they say so.", "search": "The learned potential PET-MAD-S 1.6 proposed the structures: it dropped the atom on up to ten spots of each face (or of one, where they're alike) and put it at 16 random places in the sheet, all within 2.3 Å of the defect's middle, and relaxed 9 ways through, of which 2 had their minima relaxed in DFT. The minima and tops given here were then relaxed in r²SCAN+rVV10, with every atom free and the cell fixed, by our own optimiser. A hop's images were roughly relaxed across it, each with a spring to its proposed place, and its saddle was then converged with no spring. A saddle's order was tested only in the guest's own vibrations. The atom was also dropped into the widest channel in r²SCAN+rVV10 itself, and straight over the potential's best landing if that lay within the sheet and no other drop had reached it. The path is the lowest over all those hops, which may be joined through copies by symmetry. Hops that looked far lower than the highest weren't climbed. No path was tried on which the atom stays behind in place of one of the sheet's, or carries one away, so a lower route may exist.", "lab_check": "This kind missed its only measured barrier: r²SCAN+rVV10 gives 4.2 eV for H through flat graphene, four times the 1.0 eV that one lab infers for it (Sun et al., arXiv:1912.09220), perhaps of another process. H's binding to graphene is within 3% of a value inferred from its lifetime on graphite, and Si's bond in graphene's vacancy within 4% of its imaged length. Six of seven observed sites or moments are right. The exception is H on h-BN, which is seen on B in a thin film, and here rests unbonded. Nothing is checked for the chalcogenides, or for a barrier at a defect.", "known_errors": "The search can miss a lower path or minimum. Two random cases that were searched again, harder and from another seed, gave the same within 1 meV, which is too few to say how often. The cell's size is still untested for atoms. The other functionals are at the main one's lattice constant, so part of their spread is strain. In graphene and h-BN, RPBE gains about 0.8 eV for each Å by which the sheet's bonds lengthen in all, which can be most of a low barrier, and rev-vdW-DF2 a third of that. ", "definitions": "A minimum counts if the guest has pulled none of the sheet's atoms from its place and lies within 3.1 Å of the defect's axis, or else only where no other was found. A landing is the lowest such one that an atom dropped from that side relaxed into, which can lie within the sheet, or any lower one on the paths at over 0.5 Å from the middle on that side, if the way from there has the same top. A barrier is the path's top over that landing, so it leaves out the energy to get away again afterwards. The binding energy is the free atom's and the empty sheet's, less that of the deepest minimum that counts, which needn't lie on the path. A height is over the sheet's middle plane, as that lies about the atom. ", "doubts": ["Some of these results are doubtful; see the notes after them."], "empty_sheet": {"cell": "B48N48", "lattice_constant_A": 2.498, "faces_are_alike": false, "widest_straight_channel_radius_to_the_nuclei_A": 1.59, "buckling_A": 2.22, "cell_moment_muB": 0, "gap_between_the_cells_levels_at_Γ_eV": {"r²SCAN+rVV10": 3.36, "HSE06+D3(BJ)": 4.17}, "about": "The cell holds two opposed boundaries, 9.7 Å apart. Its sides were relaxed beforehand in another program (our DFT code), and scaled to this lattice constant. The second boundary has the other element's like bonds, and the gap can be its."}, "free_atom_moment_muB": {"r²SCAN+rVV10": 2.0, "HSE06+D3(BJ)": 2.0, "rev-vdW-DF2": 2.0, "RPBE+D3(0)": 2.0}, "outcome": "In r²SCAN+rVV10 the top lies 1.6 eV under the free atom, so the barrier and any rate are only those of moving between two bound sites, and not of getting free. In r²SCAN+rVV10 the opening holds the atom 2.9 eV more tightly than the perfect sheet's face does, so getting away costs more than passing.", "energies": {"barrier_from_above_eV": {"r²SCAN+rVV10": 2.38, "HSE06+D3(BJ)": 2.26, "rev-vdW-DF2": 2.31, "RPBE+D3(0)": 2.42}, "binding_energy_eV": {"r²SCAN+rVV10": 3.96, "HSE06+D3(BJ)": 3.91, "rev-vdW-DF2": 4.14, "RPBE+D3(0)": 4.03}, "top_over_the_free_atom_eV": {"r²SCAN+rVV10": -1.58, "HSE06+D3(BJ)": -1.65, "rev-vdW-DF2": -1.83, "RPBE+D3(0)": -1.61}, "deepest_minimum_over_an_adatom_on_the_perfect_sheet_eV": {"r²SCAN+rVV10": -2.9, "HSE06+D3(BJ)": -2.91, "rev-vdW-DF2": -3.0, "RPBE+D3(0)": -3.0}, "top_over_an_adatom_on_the_perfect_sheet_eV": {"r²SCAN+rVV10": -0.52, "HSE06+D3(BJ)": -0.65, "rev-vdW-DF2": -0.69, "RPBE+D3(0)": -0.58}}, "the_guest's_vibrations_per_cm": {"about": "Harmonic, and negative where imaginary. The sheet is held still, so the top's lowest, which is taken as the one along the path, can be real. Those under about 100, or 200 for H, are within the noise.", "at_the_top": [536, 970, 1065]}, "what_zero_point_energy_would_add_to_the_barrier_eV": 0.0, "rates": {"about": "Passages a second of an atom at the upper landing, by harmonic transition-state theory with no tunnelling: the prefactor times exp(−barrier/kT). The prefactor has only the guest's own vibrations and zero-point energy, with the sheet held still and soft or imaginary modes taken as at least 50 cm⁻¹, so it's rough, by a factor of ten or more. It leaves out getting away on the far side, and the atom's leaving, pairing or etching the sheet by easier ways.", "at_25_C": {"log10_of_the_prefactor_per_s": 12.7, "log10_of_the_rate_per_s": {"r²SCAN+rVV10": -27.5, "HSE06+D3(BJ)": -25.5, "rev-vdW-DF2": -26.4, "RPBE+D3(0)": -28.2}, "spread_in_decades": 2.7}, "at_400_C": {"log10_of_the_prefactor_per_s": 12.8, "log10_of_the_rate_per_s": {"r²SCAN+rVV10": -5.0, "HSE06+D3(BJ)": -4.1, "rev-vdW-DF2": -4.4, "RPBE+D3(0)": -5.3}, "spread_in_decades": 1.2}}, "landing_from_above": {"height_A": 1.48, "nearest_neighbours_A": {"B": [1.5, 1.5]}, "moment_in_the_guest's_paw_sphere_muB": 0.02, "guest_bader_charge_e": -1.43, "largest_move_of_a_sheet_atom_A": 0.55, "sheet_bonds_opened": ["B–B from 1.66 to 2.16 Å"], "cell_moment_muB": 0, "gap_between_the_cells_levels_at_Γ_eV": {"r²SCAN+rVV10": 1.57, "HSE06+D3(BJ)": 2.44}}, "landing_from_below": {"height_A": -1.49, "nearest_neighbours_A": {"B": [1.5, 1.5]}, "moment_in_the_guest's_paw_sphere_muB": 0.01, "guest_bader_charge_e": -1.44, "largest_move_of_a_sheet_atom_A": 1.7, "cell_moment_muB": 0, "gap_between_the_cells_levels_at_Γ_eV": {"r²SCAN+rVV10": 1.26, "HSE06+D3(BJ)": 2.29}}, "top_of_the_path": {"height_A": -0.92, "nearest_neighbours_A": {"B": [1.38, 1.51], "N": [1.49]}, "moment_in_the_guest's_paw_sphere_muB": 0.0, "guest_bader_charge_e": -1.57, "largest_move_of_a_sheet_atom_A": 0.83, "cell_moment_muB": 0, "gap_between_the_cells_levels_at_Γ_eV": {"r²SCAN+rVV10": 3.28, "HSE06+D3(BJ)": 4.02}, "energy_of_deforming_the_sheet_alone_eV": 6.16}, "path": {"about": "From above to below, in r²SCAN+rVV10 on the quicker settings. Energies count from the landing from above, and the images' include the smearing's entropy. Images are only roughly relaxed, on springs, and can lie a few per cent over a saddle. Of two humps in a hop that mirror each other only one was climbed.", "steps": [{"minimum_eV": 0.0, "height_A": 1.48, "nearest_neighbours_A": {"B": [1.5, 1.5]}}, {"hop": "climbed", "top_eV": 2.19, "images_height_A": [1.48, 1.31, 1.12, 0.82, 0.48], "images_eV": [0.0, 0.6, 2.19, 1.63, 1.34], "images_cell_moment_muB": [0.0, 0.0, 0.0, 0.0, 0.0]}, {"minimum_eV": 1.34, "height_A": 0.48, "nearest_neighbours_A": {"B": [1.38, 1.54], "N": [1.41]}}, {"hop": "climbed", "top_eV": 2.42, "images_height_A": [0.48, 0.08, -0.34, -0.92, -1.04, -1.28, -1.42, -1.49], "images_eV": [1.34, 1.57, 1.98, 2.42, 2.13, 1.46, 1.17, 1.03], "images_cell_moment_muB": [0.0, 0.0, 0.0, 0.0, 0.0, 0.0, 0.0, 0.0]}, {"minimum_eV": 1.03, "height_A": -1.49, "nearest_neighbours_A": {"B": [1.5, 1.5]}}], "crosses_this_far_from_the_axis_A": 1.3}, "structures": {"about": "Cartesian positions in Å, from r²SCAN+rVV10, of the guest and then of 30 of the sheet's atoms about its way.", "cell": [[13.246, 0.0, 0.0], [0.0, 19.322, 0.0], [0.0, 0.0, 14.0]], "empty": ["N 2.84 1.18 1.13", "B 0.93 -3.14 0.42", "B 1.44 0.83 1.06", "B 1.44 -0.83 1.06", "N 0.45 -1.79 0.73", "B 3.67 0.00 1.07", "N 2.84 -1.18 1.12", "N 2.35 -3.44 0.37", "B 3.33 -2.42 0.67", "N 4.75 -2.55 0.50", "B -0.96 -1.41 0.69", "N -3.78 -1.18 1.12", "B -3.30 -2.42 0.67", "N -1.87 -2.55 0.50", "B -2.95 0.00 1.06", "N -1.51 0.00 0.83", "N -3.78 1.18 1.13", "B -3.30 2.42 0.67", "N 5.11 0.00 0.83", "N 0.00 -4.19 0.12", "B -1.41 -3.88 0.18", "B 2.83 -4.74 0.00", "N -1.87 2.55 0.50", "B -1.41 3.88 0.18", "N 0.45 1.79 0.73", "B -0.96 1.41 0.69", "B 0.93 3.14 0.42", "N 0.00 4.19 0.12", "N 2.35 3.44 0.37", "B 3.33 2.42 0.67"], "landing_from_above": ["C 1.08 0.00 2.53", "N 2.87 1.21 1.31", "B 0.93 -3.13 0.36", "B 1.43 1.08 1.55", "B 1.43 -1.08 1.54", "N 0.45 -1.82 0.79", "B 3.66 0.00 1.21", "N 2.87 -1.21 1.31", "N 2.36 -3.41 0.33", "B 3.33 -2.40 0.68", "N 4.75 -2.52 0.45", "B -0.95 -1.41 0.74", "N -3.78 -1.18 1.15", "B -3.30 -2.40 0.65", "N -1.87 -2.53 0.46", "B -2.94 0.00 1.12", "N -1.49 0.00 0.92", "N -3.78 1.18 1.15", "B -3.30 2.40 0.65", "N 5.09 0.00 0.86", "N 0.00 -4.16 0.01", "B -1.41 -3.86 0.11", "B 2.83 -4.72 -0.06", "N -1.87 2.53 0.46", "B -1.41 3.86 0.11", "N 0.45 1.82 0.80", "B -0.95 1.41 0.74", "B 0.93 3.13 0.37", "N 0.00 4.16 0.01", "N 2.36 3.42 0.34", "B 3.33 2.40 0.69"], "landing_from_below": ["C 1.12 -0.23 -1.52", "N 2.87 1.10 -0.43", "B 0.93 -3.18 0.66", "B 1.43 0.94 -0.64", "B 1.42 -1.14 -0.37", "N 0.45 -1.81 0.43", "B 3.67 -0.06 -0.13", "N 2.86 -1.24 -0.11", "N 2.35 -3.47 0.69", "B 3.33 -2.43 0.45", "N 4.75 -2.56 0.64", "B -0.96 -1.42 0.54", "N -3.78 -1.12 1.00", "B -3.29 -2.42 0.86", "N -1.86 -2.57 0.73", "B -2.94 0.02 0.74", "N -1.50 0.00 0.47", "N -3.78 1.18 0.68", "B -3.29 2.43 0.32", "N 5.09 -0.02 0.26", "N 0.00 -4.26 0.70", "B -1.40 -3.94 0.66", "B 2.83 -4.81 0.60", "N -1.86 2.56 0.19", "B -1.40 3.91 -0.01", "N 0.45 1.76 0.01", "B -0.96 1.40 0.22", "B 0.93 3.14 0.03", "N 0.00 4.23 -0.01", "N 2.35 3.43 -0.02", "B 3.33 2.38 -0.09"], "top_of_the_path": ["C 1.21 -0.65 -0.32", "N 2.83 1.03 0.62", "B 0.90 -3.09 0.24", "B 1.41 0.73 0.24", "B 1.94 -0.98 0.81", "N 0.31 -1.75 0.15", "B 3.73 0.00 1.06", "N 3.03 -1.22 1.59", "N 2.35 -3.37 0.40", "B 3.39 -2.44 0.85", "N 4.78 -2.55 0.59", "B -1.05 -1.39 0.47", "N -3.77 -1.16 1.18", "B -3.32 -2.43 0.78", "N -1.91 -2.57 0.55", "B -2.96 0.01 1.01", "N -1.55 0.00 0.64", "N -3.78 1.19 1.09", "B -3.30 2.43 0.62", "N 5.17 0.01 0.89", "N -0.02 -4.19 0.16", "B -1.43 -3.90 0.25", "B 2.82 -4.70 0.05", "N -1.89 2.56 0.39", "B -1.42 3.89 0.11", "N 0.42 1.76 0.38", "B -0.98 1.41 0.46", "B 0.92 3.11 0.21", "N -0.01 4.20 0.04", "N 2.35 3.39 0.16", "B 3.32 2.34 0.41"]}, "notes_on_the_results": {"doubts": ["2 of the proposed minima didn't relax in DFT, and could be lower."]}, "run_times": ["r²SCAN+rVV10 relaxations of the perfect sheet's unit in VASP, at eight lattice constants (2 atoms): 412 s on 8 vCPUs (AMD EPYC).", "r²SCAN+rVV10 relaxation in VASP, with any trials of other spin states, 14 runs (96 to 97 atoms): 360 to 23,230 s each on 16 vCPUs (AMD EPYC, Intel Xeon).", "a search for resting places and paths, by the learned potential PET-MAD-S 1.6 (97 atoms): 911 s on 8 vCPUs (Intel Xeon).", "r²SCAN+rVV10 relaxation of one image across its path, in VASP, 21 runs (97 atoms): 739 to 7,599 s each on 16 vCPUs (AMD EPYC, Intel Xeon).", "r²SCAN+rVV10 search for a saddle in VASP, with the guest's vibrations and any trials of other spin states there, 5 runs (97 atoms): 1,762 to 11,550 s each on 16 vCPUs (AMD EPYC, Intel Xeon).", "r²SCAN+rVV10 search for the lowest crossing of two spin states, in VASP, 2 runs (97 atoms): 13,591 to 18,299 s each on 16 vCPUs (AMD EPYC).", "single points in VASP, with any trials of other spin states, by r²SCAN+rVV10, rev-vdW-DF2, RPBE+D3(0), 4 runs (96 to 97 atoms): 443 to 4,979 s each on 16 vCPUs (AMD EPYC).", "single points in VASP, with any trials of other spin states, by r²SCAN+rVV10, HSE06+D3(BJ), 4 runs (96 to 97 atoms): 779 to 1,781 s each on 32 vCPUs (AMD EPYC).", "single points in VASP, with any trials of other spin states, by r²SCAN+rVV10 (96 atoms): 348 s on 16 vCPUs (AMD EPYC).", "the guest's vibrations by finite differences, in r²SCAN+rVV10, in VASP (97 atoms): 3,279 s on 16 vCPUs (AMD EPYC).", "single points in VASP, with any trials of other spin states, by r²SCAN+rVV10, rev-vdW-DF2, RPBE+D3(0) (1 atoms): 448 s on 8 vCPUs (AMD EPYC).", "single points in VASP, with any trials of other spin states, by r²SCAN+rVV10, HSE06+D3(BJ) (1 atoms): 310 s on 8 vCPUs (AMD EPYC).", "single points in VASP, with any trials of other spin states, by r²SCAN+rVV10 (1 atoms): 150 s on 8 vCPUs (AMD EPYC)."]}